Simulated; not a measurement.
{"formula": "MnAgAuAl", "space_group": "F-43m", "property": "relaxed structure and formation energy", "method": {"name": "r²SCAN", "program": "our DFT code", "known_error": "On magnetic metals in our tests, it missed measured formation enthalpies by 0.08 eV per atom and volumes by 2% on average. Its competing phases and elements may have used any of our builds. Put on one zero, their energies agreed within 0.13 meV per atom in nine of ten, but about one magnetic run in fifty ended in another state."}, "notes": ["A learned potential took the relaxation's first steps, and DFT finished it. No distortion of lower symmetry was looked for, except any that an order of spins or orbitals brings, so the crystal may be unstable against one.", "The values with spin–orbit coupling rest on a further run, with no atom moved and the spins started along c. All the others leave it out. In our tests on six compounds, our DFT code and VASP differed by 0.01 eV per atom on average in the coupling's effect on the formation energy.", "The hull is built from a list of measured and predicted phases of these elements, in the same method. Most of those were relaxed by a learned potential and then loosely by DFT, which in a few left the potential's cell as it was.", "In our tests the cohesive energies of 22 transition metals missed by 0.4 eV per atom on average, and a compound carries its elements' errors in proportion.", "The states at the Fermi level are averaged over about 0.1 eV.", "Our list of phases has no other structure of this formula, so none was compared.", "r²SCAN can give a metal moments that are too large, or that the real one lacks, and can choose the wrong order."], "structure": {"cell": {"a": 6.36}, "sites": [["Mn", "4a", 0, 0, 0], ["Ag", "4c", 0.25, 0.25, 0.25], ["Au", "4d", 0.75, 0.75, 0.75], ["Al", "4b", 0.5, 0.5, 0.5]], "relaxed_in": "r²SCAN", "before_relaxation": {"source": "a calculated one from the Alexandria database", "space_group": "F-43m", "cell": {"a": 6.385}, "sites": [["Mn", "4a", 0, 0, 0], ["Ag", "4c", 0.25, 0.25, 0.25], ["Au", "4d", 0.75, 0.75, 0.75], ["Al", "4b", 0.5, 0.5, 0.5]]}}, "values": {"formation_energy_eV_per_atom": -0.239, "energy_above_hull_meV_per_atom": 71, "cohesive_energy_eV_per_atom": 3.52, "band_gap_eV": 0.0, "states_at_fermi_level_per_eV_per_atom": 0.35, "unenhanced_sommerfeld_coefficient_mJ_per_K2_per_mol_of_atoms": 0.84, "density_g_per_cm3": 9.99, "volume_Å3_per_atom": 16.08, "magnetic_order": "ferromagnetic", "kind_of_order_is_decided_in_this_method": true, "net_moment_μB_per_formula_unit": 4.13, "formation_energy_with_spin_orbit_eV_per_atom": -0.256, "band_gap_with_spin_orbit_eV": 0.0, "states_at_fermi_level_with_spin_orbit_per_eV_per_atom": 0.34, "dimensions_of_bonding": 3, "is_polar": false, "nearest_neighbours_Å": {"Ag–Al": 2.75, "Mn–Ag": 2.75, "Mn–Au": 2.75}, "neighbours": {"Mn": "4 Ag at 2.75 Å, 4 Au at 2.75 Å and 6 Al at 3.18 Å", "Ag": "4 Al at 2.75 Å, 4 Mn at 2.75 Å and 6 Au at 3.18 Å", "Au": "4 Mn at 2.75 Å, 4 Al at 2.75 Å and 6 Ag at 3.18 Å", "Al": "4 Ag at 2.75 Å, 4 Au at 2.75 Å and 6 Mn at 3.18 Å"}, "lowest_mixture_of_other_formulas": [{"formula": "AuAl2", "space_group": "Fm-3m", "share_of_atoms": 0.375, "formation_energy_eV_per_atom": -0.483, "structure_is_from": "the Materials Project"}, {"formula": "Mn2Au", "space_group": "I4/mmm", "share_of_atoms": 0.375, "formation_energy_eV_per_atom": -0.344, "structure_is_from": "the Materials Project"}, {"formula": "Ag", "share_of_atoms": 0.25}], "energy_above_that_mixture_meV_per_atom": 71}, "notes_on_the_results": {"notes": ["The formation energy is relative to antiferromagnetic δ-Mn (lower in r²SCAN than its usual form), fcc Ag, fcc Au and fcc Al."]}, "run_times": {"relaxation_and_ground_state": ["The learned potential PET-OMat, first guess at the structure, which DFT may not use (4 atoms): 7 s on 4 vCPUs (AMD EPYC).", "Our DFT code, r²SCAN single point, 7 runs (spin-polarised): from 5 s (4 atoms, 5×5×5 k-mesh) to 41 s (8 atoms, 648 k-points) on 4 vCPUs (Intel Xeon), summing to 2.6 min.", "Our DFT code, r²SCAN single point (16 atoms, 1,024 k-points, spin-polarised): 39 s on 16 vCPUs (AMD EPYC).", "Our DFT code, r²SCAN relaxation (4 atoms, 9×9×9 k-mesh, spin-polarised, 4 steps): 19 s on 4 vCPUs (Intel Xeon).", "Our DFT code, r²SCAN relaxation, 5 runs (spin-polarised): from 9 s (4 atoms, 15×15×15 k-mesh, 4 steps) to 26 s (8 atoms, 648 k-points, 4 steps) on 16 vCPUs, summing to 71 s.", "Our DFT code, r²SCAN single point with band energies (4 atoms, 16×16×16 k-mesh, bands at 132 k-points, spin-polarised): 25 s on 4 vCPUs (Intel Xeon).", "Our DFT code, r²SCAN single point with density of states (4 atoms, 13×13×13 k-mesh, spin-polarised): 20 s on 4 vCPUs (Intel Xeon).", "Our DFT code, r²SCAN+SOC single point with density of states (4 atoms, 13×13×13 k-mesh): 24 s on 16 vCPUs (AMD EPYC).", "Together these used 51 vCPU-minutes."]}}